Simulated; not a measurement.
{"formula": "Zr9S2", "space_group": "I4_1/amd", "property": "relaxed structure and formation energy", "method": {"name": "r²SCAN", "program": "dft", "known_error": "On alloys and other crystals with few anions or none in our tests, it missed measured formation enthalpies by 0.05 eV per atom and volumes by 1.5% on average. Its competing phases and elements may have used one too. Put on one zero, their energies agreed within 0.13 meV per atom in nine of ten, but about one magnetic run in fifty ended in another state."}, "notes": ["A learned potential took the relaxation's first steps, and DFT finished it. No distortion of lower symmetry was looked for, except any that an order of spins or orbitals brings, so the crystal may be unstable against one.", "The hull is built from a list of measured and predicted phases of these elements, in the same method. Most of those were relaxed by a learned potential and then loosely by DFT, which in a few left the potential's cell as it was.", "In our tests the cohesive energies of 22 transition metals missed by 0.4 eV per atom on average, and a compound carries its elements' errors in proportion.", "The states at the Fermi level are averaged over about 0.1 eV.", "A label such as Zr1 counts that element's sites, in the structure's order.", "The formation energy is relative to ω-Zr (lower in r²SCAN than its usual form) and orthorhombic S₈.", "Our list of phases has no other structure of this formula, so none was compared."], "values": {"formation_energy_eV_per_atom": -0.688, "energy_above_hull_meV_per_atom": 0, "cohesive_energy_eV_per_atom": 5.88, "band_gap_eV": 0.0, "states_at_fermi_level_per_eV_per_atom": 0.93, "unenhanced_sommerfeld_coefficient_mJ_per_K2_per_mol_of_atoms": 2.2, "density_g_per_cm3": 6.35, "volume_Å3_per_atom": 21.03, "magnetic_order": "none", "dimensions_of_bonding": 3, "is_polar": false, "nearest_neighbours_Å": {"Zr–S": 2.58, "Zr–Zr": 2.87}, "neighbours": {"Zr1": "14 Zr (6 at 3.02 to 3.10 and 8 at 3.57 to 3.77 Å)", "Zr2": "2 S at 2.58 Å (138° apart) and 11 Zr at 3.02 to 3.52 Å", "Zr3": "2 S at 2.74 Å (154° apart) and 12 Zr at 3.10 to 3.77 Å", "Zr4": "2 S at 2.66 Å (114° apart) and 12 Zr at 3.05 to 3.69 Å", "Zr5": "2 S at 2.77 Å and 12 Zr at 2.87 to 3.57 Å", "S": "8 Zr at 2.58 to 2.77 Å"}, "lowest_mixture_of_other_formulas": [{"formula": "Zr2S", "space_group": "Pnnm", "share_of_atoms": 0.545, "formation_energy_eV_per_atom": -1.25, "structure_is_from": "the Materials Project"}, {"formula": "Zr", "share_of_atoms": 0.455}], "energy_above_that_mixture_meV_per_atom": -6}, "measured": ["Measured at an unlisted temperature: a = 9.752 Å and c = 19.216 Å (Acta Crystallographica B 28, 1399, 1972; COD 2107379). The relaxed volume is 1.3% larger. In the measured cell, the relaxed fractional coordinates put every atom within 0.04 Å of its measured place.", "Measured: volume 20.77 Å³/atom (diffraction)."], "structure": {"origin_choice": 2, "cell": {"a": 9.814, "c": 19.215}, "sites": [["Zr", "8e", 0, 0.25, 0.0089], ["Zr", "16f", 0.1785, 0, 0], ["Zr", "16h", 0, 0.03, 0.8572], ["Zr", "16h", 0, 0.0782, 0.5702], ["Zr", "16h", 0, 0.1039, 0.3009], ["S", "16g", 0.2721, 0.5221, 0.875]], "relaxed_in": "r²SCAN", "before_relaxation": {"source": "a measured one from the Crystallography Open Database", "space_group": "I4_1/amd", "origin_choice": 2, "cell": {"a": 9.752, "c": 19.216}, "sites": [["Zr", "8e", 0, 0.25, 0.0106], ["Zr", "16f", 0.1788, 0, 0], ["Zr", "16h", 0, 0.0289, 0.8578], ["Zr", "16h", 0, 0.0789, 0.5691], ["Zr", "16h", 0, 0.1019, 0.3014], ["S", "16g", 0.2723, 0.5223, 0.875]]}}, "notes_on_the_results": {"notes": ["The relaxed crystal is itself among the listed phases, one from the Materials Project, and the Materials Project or the COD lists a sample in its space group.", "No lower state came from starting with parallel or opposed spins. The first, coarse run had moments, which died in the relaxation."]}, "run_times": {"relaxation_and_ground_state": ["The learned potential PET-MAD, first guess at the structure, which DFT may not use (44 atoms): 16 s on 4 vCPUs (AMD EPYC).", "r²SCAN single point, 16 runs: from 8 s (44 atoms, 36 k-points, light settings) to 1.9 min (88 atoms, 32 k-points, spin-polarised, light settings) on 16 vCPUs (AMD EPYC), summing to 9.0 min.", "r²SCAN relaxation (44 atoms, 75 k-points, spin-polarised, 7 steps): 1.9 min on 16 vCPUs (AMD EPYC).", "r²SCAN single point with band energies (44 atoms, 75 k-points, bands at 49 k-points): 50 s on 16 vCPUs (AMD EPYC).", "Together these used 3.1 vCPU-hours."]}}